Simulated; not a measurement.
{"formula": "TiMo3B4", "space_group": "Amm2", "property": "optical response and colour of a metal", "method": {"name": "r²SCAN", "program": "dft", "known_error": "In our tests on 21 metals, its reflectance near 633 nm missed the measured one by 4 percentage points in the median, but by 19 to 28 in copper, TiN and AuAl₂, and in an earlier test by 38 in VN."}, "notes": ["The spectrum is that of independent particles, without local fields or spin–orbit coupling. The free electrons' damping isn't calculated, but taken as 0.1 eV. The transitions between bands are smeared by 0.1 eV, and their lifetimes, which would smooth peaks and dips, are left out.", "A reflectance is a flat surface's at normal incidence, and the colour is that of its mirror reflection in daylight. They and ε are means over polarisations. The film is free-standing and has that mean ε, and the sunlight is AM1.5G. The sphere is far smaller than the wavelength, and a value for a range is a mean over photon energy.", "The lowest plasmon is taken as the first energy at which ε₁ rises through zero with an ε₂ under 2, or under 5 if that zero is sharp. The strongest peak of energy loss can lie far higher. Over 8 eV ε₁ often grazes zero, so the plasmon can be many eV wide, and another zero could have counted. Its energy hasn't been tested against measurement."], "values": {"unscreened_plasma_energy_of_free_electrons_eV": 5.05, "least_unscreened_plasma_energy_over_polarisations_eV": 4.97, "polarisation_of_plasmon_and_onset": "none, as they are those of the mean ε", "lowest_plasmon_eV": 23.89, "interband_onset_eV": null, "reflectance_percent": {"450 nm": 48, "550 nm": 54, "633 nm": 56, "650 nm": 56}, "permittivity_at_633_nm": {"ε1": -0.04, "ε2": 23}, "interband_ε2": {"0.5 eV": 67, "0.75 eV": 53, "1 eV": 37, "1.25 eV": 31, "1.5 eV": 26, "2 eV": 22, "3 eV": 15, "5 eV": 14}, "plasmonic_quality_−ε1/ε2_at_633_nm": 0.0, "colour_CIELAB": {"L*": 78, "a*": 0, "b*": 5, "C*": 5}, "sunlight_absorbed_by_an_opaque_piece_percent": 40, "daylight_through_a_10_nm_film_percent": 22, "width_of_hyperbolic_range_eV": 0.0, "absorption_of_a_small_sphere_in_water_um2_per_um3": {"400 to 700 nm": 14, "700 to 1350 nm": 4.8}, "mean_interband_ε2_from_800_to_2500_nm": 42}, "structure": {"cell": {"a": 6.154, "b": 3.161, "c": 8.44}, "sites": [["Ti", "2a", 0, 0, 0], ["Mo", "2b", 0.5, 0, 0.004], ["Mo", "4c", 0.25, 0, 0.2939], ["B", "2a", 0, 0, 0.7051], ["B", "2b", 0.5, 0, 0.7092], ["B", "4c", 0.2474, 0, 0.5875]], "relaxed_in": "r²SCAN", "starting_structure": "a calculated one, made by putting other elements into a structure from the Materials Project or the Crystallography Open Database and relaxing it with the learned potential PET-OMat"}, "ground_state": {"method": "r²SCAN", "program": "dft", "energy_above_hull_meV_per_atom": 5, "magnetic_order": "none"}, "notes_on_the_results": {"notes": ["The free electrons' plasma energy is 5.05 eV (5.0 along a, 5.0 along b and 5.1 along c). The mean ε₁ first rises through zero at 1.90 eV, but with an ε₂ of 23 that is too damped to count as a plasmon. The lowest zero that is sharp, or has little loss, is the plasmon at 23.89 eV.", "The mean ε₂ of the transitions between bands is already over 1 at 0.3 eV, the lowest energy that is looked at, so no onset is given. A clear window, in which it stays under 1 just above the plasmon, is looked for only where the plasmon lies under 5 eV.", "At 633 nm, by axis, ε is −3.3 + 22i along a, 1.2 + 26i along b and 2.0 + 21i along c. Depending on the polarisation, it reflects 58% along a, 57% along b and 53% along c, a contrast of 6 points by the unrounded values.", "The absorption of a small sphere of it in water has no strong, clear peak between 0.5 and 5 eV, but rises to 35 μm² per μm³ by 5 eV. The sphere's plasmon needs ε₁ near −3.5 and a small ε₂.", "From 1.47 eV to 2.71 eV, ε₁ is negative for one polarisation and positive for another, and that is the widest of several such stretches. But to count as hyperbolic it has to be larger in size than ε₂ in both, and no such range is 0.05 eV wide. Within that stretch it comes nearest at 2.24 eV, where ε is −3.7 + 18i along a, 0.89 + 21i along b and 2.7 + 21i along c."]}, "run_times": {"this_property": ["r²SCAN single point with independent-particle optics (8 atoms, 750 k-points, 84 bands, k·p interpolation between the k-points): 79 s on 4 vCPUs (AMD EPYC)."]}}